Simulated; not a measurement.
{"formula": "Ca6HfO8", "space_group": "Fm-3m", "property": "point defect", "of": {"defect": "Al on Hf's site"}, "method": {"name": "HSE06 supercell at one k-point, with the atoms held where r²SCAN left them after a search in PBEsol, and corrected for its size", "program": "VASP 6.6.1, with our DFT code for the band gap and the permittivities, and pydefect 0.10.1 for the correction", "known_error": "Only two deep acceptors' levels were checked, which were 0.06 and 0.13 eV deeper than measured; it binds localised holes less deeply than our study in r²SCAN, by up to 2 eV in the widest gaps."}, "notes": ["This Al has no valence electron left to give once the defect's charge is −1, so at +1 the further holes are on the host's atoms. Only the nearest neighbours are listed, so longer bonds may be left out.", "The remaining notes are on the crystal's structure and ground state.", "The gap in r²SCAN is typically 20 to 30% too narrow, by our tests."], "caution": "Some of these results are doubtful; see the notes after them.", "structure": {"cell": {"a": 9.529}, "sites": [["Ca", "24d", 0, 0.25, 0.25], ["Hf", "4a", 0, 0, 0], ["O", "8c", 0.25, 0.25, 0.25], ["O", "24e", 0.2202, 0, 0]], "relaxed_in": "r²SCAN", "starting_structure": "a calculated one from the Materials Project"}, "values": {"host_band_gap_eV": 5.85, "stable_charges": [1, 0, -1], "transition_levels": [{"charges": "+1/0", "above_valence_band_eV": 1.02, "below_conduction_band_eV": 4.83}, {"charges": "0/-1", "above_valence_band_eV": 1.04, "below_conduction_band_eV": 4.81}]}, "ground_state": {"method": "r²SCAN", "program": "our DFT code", "energy_above_hull_meV_per_atom": 12, "magnetic_order": "none"}, "notes_on_the_results": {"notes": ["Charges from +3 to −1 were calculated, in a supercell of 60 atoms whose images lie 9.5 Å apart. There, at one mean-value k-point, away from Γ, VASP relaxed 14 defect structures with PBEsol, and then, with r²SCAN, the best at each charge that the defect held. A relaxation stops, often at its first step in the second functional, once it is predicted to gain under 4 meV more in the first or 8 meV in the second, and that gain is counted. One that runs out of steps may have up to 50 meV left. The size correction (after Kumagai and Oba) uses a static permittivity of 12.4.", "VASP then ran HSE06 on four of the defect's structures and on the perfect cell, with the atoms held. Those are the states that were stable in r²SCAN or might become so, and the hybrid hasn't tested any other charge. The valence-band top is the perfect cell's highest level, moved by r²SCAN's step from its k-point to the true top, and the gap of 5.8 eV is HSE06's by our DFT code. These values leave out spin–orbit coupling, which narrows the ground state's gap by 0.04 eV.", "As the Fermi level rises through the gap, the defect's charge goes from +1 to 0, then −1. (+1/0) lies 1.02 eV above the valence-band top and 4.83 eV below the conduction-band bottom. (0/−1) lies 1.04 eV above the valence-band top and 4.81 eV below the conduction-band bottom.", "Counting from the valence-band top, the study from r²SCAN's energies, in the same gap, has (+1/0) unsettled at 0.23 eV; (0/−1) at 1.53 eV. That study's energy at a charge of 0 isn't plain r²SCAN's, whose self-interaction tends to spread a carrier. The trapped hole's energy is taken from its orbital, as calculated in the same structure without that carrier.", "At a charge of −1, it has 6 O at 2.01 Å, where Hf had 6 O at 2.10 Å. At a charge of 0, with one unpaired electron and 94% of the atoms' spin on two O, it has 6 O at 1.91 to 2.01 Å, where Hf had 6 O at 2.10 Å. At a charge of +1, it has 6 O at 1.83 to 1.99 Å, where Hf had 6 O at 2.10 Å, and lies 0.3 Å off the site, and 2 O atoms have moved 0.7 Å off their sites, and two O have formed a bond of 1.55 Å.", "With self-interaction taken out, the study in r²SCAN traps a hole 1.53 eV from the valence-band top, at a charge of 0. Methods can differ by half an eV or more on such a carrier, even on one structure.", "The charge 0 is stable by only 0.01 eV, which is within this method's error, so it may not be stable at all. In the study in r²SCAN, the last hole at a charge of +1 is bound hardly more deeply, if at all, than one that traps itself in the perfect crystal, which gains 0.51 eV with its self-interaction avoided. So it may belong or pass to the host, and that charge may not be stable. HSE06 often makes so wide a gap too narrow, by a few tenths of an eV or, in the widest, by over 2 eV, so levels may lie further from one edge or both than is given, and one just inside the true gap may be missed."]}, "run_times": {"this_property": ["Our DFT code, r²SCAN single point (15 atoms, 4×4×4 k-mesh): 7 s on 4 vCPUs (AMD EPYC).", "Our DFT code, HSE06 single point (15 atoms, 3×3×3 k-mesh): 24 s on 16 vCPUs (AMD EPYC).", "Our DFT code, r²SCAN single point with band energies (15 atoms, 5×5×5 k-mesh, bands at 4 k-points): 7 s on 4 vCPUs (AMD EPYC).", "Our DFT code, r²SCAN DFPT Γ-point phonons, permittivity and Born charges with their ground state (15 atoms, 4×4×4 k-mesh, further k-points of its own for the field's response): 23 s on 16 vCPUs (AMD EPYC).", "pydefect, finite-size charge corrections, 20 runs: 2 to 3 s each on 4 vCPUs (AMD EPYC), summing to 50 s.", "Its runs, timed or not, include those on the perfect crystal, and the semilocal search for the defect's structures."]}}